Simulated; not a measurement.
{"step": "Ni(EtCp)2* → Ni(cyclo[C(CHCH3)CHCHCHCH])(EtCp)* + H*", "covered_by": "(EtCp)*, 2 in the cell, or 1.3 a nm²", "abbreviations": {"EtCp": "ethylcyclopentadienyl, C7H9"}, "face": "NiSi(111)", "about": "Part of a network of reactions for the thermal atomic layer deposition of NiSi on itself. The slab was cut from the crystal at rev-vdW-DF2's lattice (a = 5.156, b = 3.364, c = 5.600 Å), and is 8.2 Å thick, with its lowest 57% of atoms held and Ni and Si outermost. In rev-vdW-DF2 it had the lowest surface energy, by only 1 to 3%, of 39 endings of 9 low-index faces that aren't polar, each in its smallest cell, at chemical potentials midway between those of the film's equilibria with its two neighbouring solids. In rev-vdW-DF2's tests of this slab with Cl, CO and an adatom, a finer k-mesh than the energies' moved an energy of adsorption by up to 0.01 eV (0.8%), a wider cell (where the site was the same) by 0.009 eV (0.7%), and more held layers by 0.03 eV (2.3%), where the percentages are of those energies' mean size.", "method": "Plane-wave PAW DFT in our DFT code. rev-vdW-DF2 made the structures and vibrations, from starts that learned potentials proposed, and r²SCAN+rVV10, optB88-vdW and RPBE are single points on those structures. optB88-vdW is close kin to rev-vdW-DF2, so their agreement shows little. RPBE has no dispersion, so it binds large fragments too weakly, to the slab and to each other. A star marks what is adsorbed. Energies are electronic, with no zero-point energy unless they say so. PET-MAD ran with D3 dispersion. The slab is Ni56Si64, with its lowest 68 atoms held, in a cell of 1.54 nm² by 30 Å, with a dipole correction. Its k-mesh is 2×2 shifted for structures and 3×3 shifted for energies, which are extrapolated from a Gaussian smearing of 0.2 eV. Each energy had a search for lower electronic states. rev-vdW-DF2's also tested for a magnet, and the other methods have spin only where it found one. In a bond or a structure the slab's atoms are marked (s) and the layer's (l), and z is from the slab's highest atom under the layer alone. Atoms count as bonded within 1.22 times the sum of their covalent radii plus 0.1 Å, and hollows of different stacking aren't told apart. Wavenumbers are with the slab held still, so by the reduced mass the stretch of a bond to one of its atoms is too low, by up to about half where that atom is much the lighter. The layer is held still too, so the stretch of a heavy atom's bond to one of its light atoms can be several times too low. The layer's copies are spectators, and whatever the equation names is added to them. Every structure has that same count, which stay whole on the slab but are arranged anew, and its energy is taken against the layer alone, as its own search arranged it, which needn't be the lowest way. What is added can squeeze the spectators into the rest of a small cell, which can cost more than on a wide face at this coverage. Only a metal atom that is added, bare or in a complex, may bond to spectators, and not if one of its ligands is their like. Any other bond to one counts as another species, and so as another step. Whether such a layer would form, or last at a process's temperature, isn't tested here. Each reactant and product is at its lowest found, in a cell of its own with the whole layer. But Ni(EtCp)2* was sought by landing the free molecule, so a lower form may lie behind a barrier. A path may pass through such a form, and the values still count from the given one.", "the_layer_alone_in_rev-vdW-DF2": {"copies_by_their_bonds": {"C to 1 Si (×3)": 2}}, "search": "The learned potential PET-MAD began 18 scans and 40 guesses with the bonds half made, tried tops in 64 further arrangements of the spectators, and refined the lowest. A further search put DFT's top on the clean face among the spectators. DFT tried only the lowest few paths, and a lower one may exist. Moves between sites, of the spectators too, are taken to be faster than the step.", "known_errors": ["Against 15 barriers of small molecules on Ru, Rh, Ir and NiAl, derived from measurements (three are those of functionals that match molecular beams, one of them RPBE), the mean absolute error was 0.41 eV (46% of the mean size) in rev-vdW-DF2, 0.50 (55%) in r²SCAN+rVV10, 0.35 (39%) in optB88-vdW and 0.16 (18%) in RPBE. On average rev-vdW-DF2 put the 7 from the gas 0.56 eV (77%) too low, the 5 splittings on the surface 0.29 eV (31%) too low and the 3 recombinations 0.28 eV (22%) too high. In rev-vdW-DF2, 29 differences between them of over 0.2 eV (0.87 on average) were 58% off, and 86% had the right sign. So rev-vdW-DF2 missed our pass mark (0.2 eV and 25%, with differences under 50% off and 85% right in sign). RPBE met it. Trends between faces are barely tested. No measured case had a halogen, a precursor or a large ligand, or was on Mo or a silicide.", "In all 26 whole reactions that were checked against tabulated enthalpies (of metal halides, carbonyls and RuO₄), all four methods put the way from the gaseous precursor to the film too far uphill, by a mean 1.6 to 1.9 eV a molecule (47% to 57% of the mean size). Their spread doesn't show this error, and how it's shared among the steps is unknown.", "That check is of clean faces. Among spectators only two values were checked, water's binding among O on Ru and CO's barrier to burning among O on Rh (with 0.44 of a layer, against the measured 0.5), and the mean absolute error was 0.18 eV (20% of the mean size) in rev-vdW-DF2, 0.33 (37%) in r²SCAN+rVV10, 0.18 (21%) in optB88-vdW and 0.27 (30%) in RPBE. These are too few for a pass.", "A lower arrangement may exist. A fragment that is no step's reactant has seldom had such a start.", "Of 161 random states and tops on covered faces, a search twice as long from another seed found one lower by over 0.1 eV for 29 (18%), by 1.12 eV at most, and only a higher one for 25. It found one for 1 of the 2 that had none.", "In 14 random cases with no spin in the narrower cells, VASP's r²SCAN+rVV10 gave the saddles' heights over their two ends within 0.008 eV of this program's on average (1.0% of their mean size), and 0.04 eV at worst."], "outcome": "The top is a saddle that was converged on DFT's forces, with a negative curvature along its mode. DFT relaxations from its two sides gave the structures before and after it. Those could stop at 0.05 eV/Å, so either may be a shelf and no true minimum.", "top_above_the_reactants_eV": {"covered": {"rev-vdW-DF2": 0.86, "r²SCAN+rVV10": 0.9, "optB88-vdW": 0.86, "RPBE": 0.76, "range": "0.14 eV, 17% of their mean size (0.04 eV without RPBE)"}, "clean": {"rev-vdW-DF2": 0.95, "r²SCAN+rVV10": 1.0, "optB88-vdW": 0.94, "RPBE": 0.81}}, "top_above_the_free_molecule_eV": {"covered": {"rev-vdW-DF2": -1.22, "r²SCAN+rVV10": -0.99, "optB88-vdW": -1.42, "RPBE": 0.54, "range": "1.96 eV, 188% of their mean size (0.43 eV without RPBE)", "signs": "differ, but only by RPBE's"}, "clean": {"rev-vdW-DF2": -1.2, "r²SCAN+rVV10": -1.03, "optB88-vdW": -1.27, "RPBE": 0.22}}, "top_above_the_products_eV": {"covered": {"rev-vdW-DF2": 1.84, "r²SCAN+rVV10": 2.09, "optB88-vdW": 1.95, "RPBE": 0.91, "range": "1.18 eV, 70% of their mean size (0.25 eV without RPBE)"}, "clean": {"rev-vdW-DF2": 2.58, "r²SCAN+rVV10": 2.93, "optB88-vdW": 2.5, "RPBE": 1.12}}, "reaction_energy_eV": {"covered": {"rev-vdW-DF2": -0.99, "r²SCAN+rVV10": -1.19, "optB88-vdW": -1.09, "RPBE": -0.15, "range": "1.04 eV, 122% of their mean size (0.20 eV without RPBE)", "signs": "agree"}, "clean": {"rev-vdW-DF2": -1.63, "r²SCAN+rVV10": -1.93, "optB88-vdW": -1.55, "RPBE": -0.31}}, "rise_of_the_top_from_the_clean_face_eV": {"rev-vdW-DF2": -0.01, "r²SCAN+rVV10": 0.04, "optB88-vdW": -0.15, "RPBE": 0.31, "range": "0.46 eV, 361% of their mean size (0.19 eV without RPBE)", "signs": "differ"}, "rates": {"about": "By transition-state theory, at kT/h over the highest in free energy of the top and the two sides, with no tunnelling, diffusion or count of equivalent paths. Where two fragments meet, a constant is per site, and is to be multiplied by both coverages. The adsorbate's atoms vibrate harmonically on a rigid slab, with imaginary modes and those under 50 cm⁻¹ raised to that, which understates the entropy of what is loosely bound. They leave out the layer's own vibrations and the entropy of its arrangements.", "°C": [200, 300, 400], "forward": {"rev-vdW-DF2_zero_point_change_to_the_top_eV": -0.18, "rev-vdW-DF2_prefactor_over_the_top_at_300_°C_per_s": "4.1e+13", "log10_rate_constant_per_s": {"rev-vdW-DF2": [6.3, 7.6, 8.6], "r²SCAN+rVV10": [5.8, 7.3, 8.3], "optB88-vdW": [6.3, 7.6, 8.6], "RPBE": [7.3, 8.4, 9.3], "range": [1.5, 1.1, 1.0], "range_without_RPBE": [0.5, 0.3, 0.3]}}, "backward": {"rev-vdW-DF2_zero_point_change_to_the_top_eV": -0.03, "rev-vdW-DF2_prefactor_over_the_top_at_300_°C_per_s": "2.2e+14", "log10_rate_constant_per_s": {"rev-vdW-DF2": [-5.1, -1.6, 0.8], "r²SCAN+rVV10": [-7.6, -3.8, -1.0], "optB88-vdW": [-6.2, -2.6, 0.0], "RPBE": [4.8, 6.6, 7.8], "range": [12.4, 10.4, 8.8], "range_without_RPBE": [2.5, 2.2, 1.8]}}, "from_the_gas": {"about": "Of an ideal gas that is trapped at every collision, and then either leaves or takes this step, on 15 sites a nm². It assumes a free way to where the path begins, which may be a ready hole in the layer, so the real chance may be orders of magnitude lower.", "collisions_per_site_and_s_at_10_Pa": [5200.0, 4700.0, 4300.0], "log10_chance_per_collision_if_the_way_in_is_free": {"rev-vdW-DF2": [0.0, 0.0, 0.0], "r²SCAN+rVV10": [0.0, 0.0, 0.0], "optB88-vdW": [0.0, 0.0, 0.0], "RPBE": [-11.8, -10.9, -10.3], "range": [11.8, 10.9, 10.3], "range_without_RPBE": [0.0, 0.0, 0.0]}}}, "in_rev-vdW-DF2": {"apart": {"Ni(EtCp)2*": "C to 1 Si (×2)", "Ni(cyclo[C(CHCH3)CHCHCHCH])(EtCp)*": "Ni to 3 Si; C to 1 Si (×3)", "H*": "H to 1 Si"}, "along_the_path": {"before": {"eV_against_the_top_on_the_structures_mesh": -0.6, "parting_C22–H23_Å": 1.11, "bonded": "C to 1 Si"}, "top": {"eV_against_the_top_on_the_structures_mesh": 0.0, "parting_C22–H23_Å": 1.62, "bonded": "H to 1 Si; C to 1 Si"}, "after": {"eV_against_the_top_on_the_structures_mesh": -0.26, "parting_C22–H23_Å": 2.58, "bonded": "H to 1 Si; C to 1 Si"}}, "at_the_top": {"bonds_to_the_slab_Å": {"H23–Si(s)": [1.61], "C32–Si(s)": [1.97]}, "own_bonds_Å": {"C2–C6": 1.53, "Ni1–C9": 2.11, "C6–C9": 1.5, "Ni1–C10": 2.17, "C9–C10": 1.43, "Ni1–C12": 2.12, "C10–C12": 1.43, "Ni1–C14": 2.1, "C12–C14": 1.44, "Ni1–C16": 2.07, "C9–C16": 1.45, "C14–C16": 1.42, "C18–C22": 1.5, "C22–C25": 1.39, "Ni1–C26": 2.08, "C25–C26": 1.45, "Ni1–C28": 1.92, "C26–C28": 1.44, "Ni1–C30": 2.02, "C28–C30": 1.43, "C25–C32": 1.5, "C30–C32": 1.5}, "bader_charge_e": -0.83, "bader_charges_e": {"Ni1": 0.56, "C2": 0.03, "C6": 0.07, "C9": -0.09, "C10": -0.1, "C12": -0.12, "C14": -0.11, "C16": -0.12, "C18": 0.04, "C22": -0.03, "C25": -0.02, "C26": -0.11, "C28": -0.11, "C30": -0.11, "C32": -0.53}, "work_function_eV": {"the_layer_alone": 3.91, "with_it": 3.76}, "wavenumbers_cm-1": "665i 32 34 40 49 63 75 90 94 125 139 152 169 184 212 225 253 276 287 302 352 373 415 434 460 511 575 583 603 620 626 647 727 752 761 771 775 807 822 824 841 851 859 873 888 933 948 962 964 1003 1010 1017 1021 1029 1035 1042 1046 1058 1062 1152 1186 1193 1223 1227 1246 1296 1298 1328 1333 1340 1350 1360 1362 1371 1399 1423 1429 1435 1438 1453 1459 1562 2899 2913 2929 2936 2939 2973 2989 3004 3008 3013 3060 3099 3112 3127 3132 3145 3151", "to_the_nearest_spectators_Å": ["H29–H(l) 2.19", "H33–H(l) 2.35"], "structure_Å": "Ni1 0.00 0.00 4.53; C2 -1.29 -3.57 5.20; H3 -0.41 -3.43 4.56; H4 -0.93 -3.83 6.21; H5 -1.86 -4.43 4.82; C6 -2.15 -2.30 5.23; H7 -3.01 -2.47 5.91; H8 -2.59 -2.13 4.23; C9 -1.43 -1.06 5.66; C10 -0.25 -0.97 6.46; H11 0.34 -1.80 6.83; C12 0.07 0.41 6.61; H13 0.93 0.81 7.14; C14 -0.95 1.20 5.97; H15 -1.00 2.28 5.92; C16 -1.87 0.29 5.37; H17 -2.75 0.55 4.79; C18 2.24 3.53 3.62; H19 1.82 3.58 4.64; H20 2.49 4.55 3.30; H21 3.19 2.97 3.68; C22 1.27 2.89 2.67; H23 2.17 3.09 1.34; H24 0.50 3.55 2.24; C25 0.96 1.54 2.71; C26 1.67 0.50 3.41; H27 2.64 0.64 3.90; C28 1.07 -0.78 3.15; H29 1.51 -1.76 3.34; C30 -0.21 -0.48 2.59; H31 -0.95 -1.23 2.29; C32 -0.16 0.89 1.95; H33 -1.11 1.45 1.99; Si(s) 2.68 2.80 -0.16; Si(s) 0.21 0.66 0.03; H(l) 3.11 -2.51 2.06; H(l) -2.44 3.00 3.15"}}, "notes": ["Some of the clean face's values are from a cell of another width."], "doubts": ["The barrier to getting through the layer from the gas has no estimate here, and may be what limits this step.", "Some of these results are doubtful; see the notes after them."], "notes_on_the_results": {"doubts": ["In rev-vdW-DF2 1 of 6 starts of Ni(cyclo[C(CHCH3)CHCHCHCH])(EtCp)* on the clean face didn't stay as they were. The lowest of those became Ni(cyclo[C(CHCH3)CHCHCHCH])* + (EtCp)*, 0.80 eV below the given state, which may be short-lived."]}, "run_times": ["a search for a fragment's layers with the learned potential PET-MAD (200 atoms): 2,948 s on 16 vCPUs (AMD EPYC).", "anneals by molecular dynamics, and relaxations with a learned potential, and not DFT (152 atoms): 121 s on one shared H100.", "relaxations with a learned potential, and not DFT (152 atoms): 3 s on one shared H100.", "rev-vdW-DF2 relaxation of a slab in our DFT code, 4 runs (152 atoms): 371 to 459 s each on 16 vCPUs (AMD EPYC).", "rev-vdW-DF2 single point on a slab in our DFT code, with a search for lower electronic states, 4 runs (152 to 185 atoms): 59 to 2,179 s each on 16 vCPUs (AMD EPYC, Intel Xeon).", "a search for a fragment's poses with the learned potential PET-MAD (153 atoms): 2,976 s on 16 vCPUs (AMD EPYC).", "a search for a step's saddles with the learned potential PET-MAD, 3 runs (153 to 185 atoms): 1,132 to 3,065 s each on 16 vCPUs (AMD EPYC).", "a search for a fragment's poses among spectators with the learned potential PET-MAD (185 atoms): 859 s on 16 vCPUs (AMD EPYC).", "rev-vdW-DF2 search for a saddle and its ends in our DFT code, with the learned potential PET-MAD choosing the steps, 3 runs (185 atoms): 1,043 to 5,957 s each on 16 vCPUs (AMD EPYC, Intel Xeon).", "r²SCAN+rVV10 single point on a slab in our DFT code, with a search for lower electronic states, 2 runs (152 to 185 atoms): 620 to 1,053 s each on 16 vCPUs (Intel Xeon).", "optB88-vdW single point on a slab in our DFT code, with a search for lower electronic states, 2 runs (152 to 185 atoms): 117 to 139 s each on 16 vCPUs (AMD EPYC, Intel Xeon).", "RPBE single point on a slab in our DFT code, with a search for lower electronic states, 2 runs (152 to 185 atoms): 74 to 180 s each on 16 vCPUs (AMD EPYC, Intel Xeon).", "rev-vdW-DF2 force constants of an adsorbate by finite differences in our DFT code, 6 runs (185 atoms): 1,028 to 4,854 s each on 16 vCPUs (AMD EPYC, Intel Xeon)."]}